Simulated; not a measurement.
{"step": "chd* → cyclo[CH2CHCHCHCHCH]* + H*", "covered_by": "(EtCp)*, 3 in the cell, or 1.9 a nm²", "abbreviations": {"EtCp": "ethylcyclopentadienyl, C7H9", "chd": "1,3-cyclohexadiene, C6H8"}, "face": "Ru(0001)", "about": "Part of a network of reactions for the thermal atomic layer deposition of Ru on itself. The slab was cut from the crystal at rev-vdW-DF2's lattice (a = 2.711, c = 4.276 Å), and is 6.4 Å thick, with its lowest 50% of atoms held. In rev-vdW-DF2's tests of this slab with Cl, CO and an adatom, a finer k-mesh than the energies' moved an energy of adsorption by up to 0.01 eV (0.5%), a wider cell (where the site was the same) by 0.01 eV (0.6%), and more held layers by 0.07 eV (3.3%), where the percentages are of those energies' mean size.", "method": "Plane-wave PAW DFT in our DFT code. rev-vdW-DF2 made the structures and vibrations, from starts that learned potentials proposed, and r²SCAN+rVV10, optB88-vdW and RPBE are single points on those structures. optB88-vdW is close kin to rev-vdW-DF2, so their agreement shows little. RPBE has no dispersion, so it binds large fragments too weakly, to the slab and to each other. A star marks what is adsorbed. Energies are electronic, with no zero-point energy unless they say so. PET-MAD ran with D3 dispersion. The slab is Ru100, with its lowest 50 atoms held, in a cell of 1.59 nm² by 25 Å, with a dipole correction. Its k-mesh is 2×2 shifted for structures and 3×3 shifted for energies, which are extrapolated from a Gaussian smearing of 0.2 eV. Each energy had a search for lower electronic states. rev-vdW-DF2's also tested for a magnet, and the other methods have spin only where it found one. In a bond or a structure the slab's atoms are marked (s) and the layer's (l), and z is from the slab's highest atom under the layer alone. Atoms count as bonded within 1.22 times the sum of their covalent radii plus 0.1 Å, and hollows of different stacking aren't told apart. Wavenumbers are with the slab held still, so by the reduced mass the stretch of a bond to one of its atoms is too low, by up to about half where that atom is much the lighter. The layer is held still too, so the stretch of a heavy atom's bond to one of its light atoms can be several times too low. The layer's copies are spectators, and whatever the equation names is added to them. Every structure has that same count, which stay whole on the slab but are arranged anew, and its energy is taken against the layer alone, as its own search arranged it, which needn't be the lowest way. What is added can squeeze the spectators into the rest of a small cell, which can cost more than on a wide face at this coverage. Only a metal atom that is added, bare or in a complex, may bond to spectators, and not if one of its ligands is their like. Any other bond to one counts as another species, and so as another step. Whether such a layer would form, or last at a process's temperature, isn't tested here. Each reactant and product is at its lowest found, in a cell of its own with the whole layer.", "the_layer_alone_in_rev-vdW-DF2": {"copies_by_their_bonds": {"C to 1 Ru (×4); C to 2 Ru": 2, "C to 1 Ru (×5)": 1}}, "search": "The learned potential PET-MAD began 18 scans and 40 guesses with the bonds half made, tried tops in 64 further arrangements of the spectators, and refined the lowest. DFT tried 3 of its lowest paths, and a lower one may exist. Moves between sites, of the spectators too, are taken to be faster than the step.", "known_errors": ["Against 15 barriers of small molecules on Ru, Rh, Ir and NiAl, derived from measurements (three are those of functionals that match molecular beams, one of them RPBE), the mean absolute error was 0.41 eV (46% of the mean size) in rev-vdW-DF2, 0.50 (55%) in r²SCAN+rVV10, 0.35 (39%) in optB88-vdW and 0.16 (18%) in RPBE. On average rev-vdW-DF2 put the 7 from the gas 0.56 eV (77%) too low, the 5 splittings on the surface 0.29 eV (31%) too low and the 3 recombinations 0.28 eV (22%) too high. In rev-vdW-DF2, 29 differences between them of over 0.2 eV (0.87 on average) were 58% off, and 86% had the right sign. So rev-vdW-DF2 missed our pass mark (0.2 eV and 25%, with differences under 50% off and 85% right in sign). RPBE met it. Trends between faces are barely tested. No measured case had a halogen, a precursor or a large ligand, or was on Mo or a silicide.", "That check is of clean faces. Among spectators only two values were checked, water's binding among O on Ru and CO's barrier to burning among O on Rh (with 0.44 of a layer, against the measured 0.5), and the mean absolute error was 0.18 eV (20% of the mean size) in rev-vdW-DF2, 0.33 (37%) in r²SCAN+rVV10, 0.18 (21%) in optB88-vdW and 0.27 (30%) in RPBE. These are too few for a pass.", "A lower arrangement may exist. A fragment that is no step's reactant has seldom had such a start.", "Of 161 random states and tops on covered faces, a search twice as long from another seed found one lower by over 0.1 eV for 29 (18%), by 1.12 eV at most, and only a higher one for 25. It found one for 1 of the 2 that had none.", "In 14 random cases with no spin in the narrower cells, VASP's r²SCAN+rVV10 gave the saddles' heights over their two ends within 0.008 eV of this program's on average (1.0% of their mean size), and 0.04 eV at worst."], "outcome": "The top is a saddle that was converged on DFT's forces, with a negative curvature along its mode. DFT relaxations from its two sides gave the structures before and after it. Those could stop at 0.05 eV/Å, so either may be a shelf and no true minimum.", "top_above_the_reactants_eV": {"covered": {"rev-vdW-DF2": 0.24, "r²SCAN+rVV10": 0.25, "optB88-vdW": 0.36, "RPBE": 0.57, "range": "0.33 eV, 93% of their mean size (0.12 eV without RPBE)"}, "clean": {"rev-vdW-DF2": 0.02, "r²SCAN+rVV10": 0.02, "optB88-vdW": 0.09, "RPBE": 0.1}}, "top_above_the_free_molecule_eV": {"covered": {"rev-vdW-DF2": -1.88, "r²SCAN+rVV10": -2.2, "optB88-vdW": -1.71, "RPBE": 0.43, "range": "2.63 eV, 169% of their mean size (0.49 eV without RPBE)", "signs": "differ, but only by RPBE's"}, "clean": {"rev-vdW-DF2": -2.46, "r²SCAN+rVV10": -2.87, "optB88-vdW": -2.2, "RPBE": -0.62}}, "rise_of_the_top_from_the_clean_face_eV": {"rev-vdW-DF2": 0.58, "r²SCAN+rVV10": 0.67, "optB88-vdW": 0.49, "RPBE": 1.05, "range": "0.56 eV, 80% of their mean size (0.18 eV without RPBE)", "signs": "agree"}, "rates": {"about": "By transition-state theory, at kT/h over the highest in free energy of the top and the two sides, with no tunnelling, diffusion or count of equivalent paths. Where two fragments meet, a constant is per site, and is to be multiplied by both coverages. The adsorbate's atoms vibrate harmonically on a rigid slab, with imaginary modes and those under 50 cm⁻¹ raised to that, which understates the entropy of what is loosely bound. They leave out the layer's own vibrations and the entropy of its arrangements. The products apart have no energy here, so no rise to them is counted.", "°C": [200, 300, 400], "forward": {"rev-vdW-DF2_zero_point_change_to_the_top_eV": -0.11, "rev-vdW-DF2_prefactor_over_the_top_at_300_°C_per_s": "4.1e+12", "log10_rate_constant_per_s": {"rev-vdW-DF2": [11.1, 11.4, 11.6], "r²SCAN+rVV10": [11.0, 11.4, 11.6], "optB88-vdW": [9.9, 10.4, 10.8], "RPBE": [7.7, 8.6, 9.2], "range": [3.4, 2.8, 2.4], "range_without_RPBE": [1.2, 1.0, 0.8]}}, "from_the_gas": {"about": "Of an ideal gas that is trapped at every collision, and then either leaves or takes this step, on 15 sites a nm². It assumes a free way to where the path begins, which may be a ready hole in the layer, so the real chance may be orders of magnitude lower.", "collisions_per_site_and_s_at_10_Pa": [9000.0, 8200.0, 7600.0], "log10_chance_per_collision_if_the_way_in_is_free": {"rev-vdW-DF2": [0.0, 0.0, 0.0], "r²SCAN+rVV10": [0.0, 0.0, 0.0], "optB88-vdW": [0.0, 0.0, 0.0], "RPBE": [-9.0, -8.4, -7.8], "range": [9.0, 8.4, 7.8], "range_without_RPBE": [0.0, 0.0, 0.0]}}}, "in_rev-vdW-DF2": {"apart": {"chd*": "C to 1 Ru (×3); C to 2 Ru; H to 1 Ru", "H*": "H to 3 Ru"}, "along_the_path": {"before": {"eV_against_the_top_on_the_structures_mesh": 0.0, "parting_C10–H12_Å": 1.26, "bonded": "C to 1 Ru (×5); H to 1 Ru"}, "top": {"eV_against_the_top_on_the_structures_mesh": 0.0, "parting_C10–H12_Å": 1.34, "bonded": "C to 1 Ru (×5); H to 1 Ru"}, "after": {"eV_against_the_top_on_the_structures_mesh": -0.52, "parting_C10–H12_Å": 2.24, "bonded": "C to 1 Ru (×5); H to 3 Ru"}}, "at_the_top": {"bonds_to_the_slab_Å": {"C1–Ru(s)": [2.15], "C3–Ru(s)": [2.4], "C5–Ru(s)": [2.17], "C10–Ru(s)": [2.32], "H12–Ru(s)": [1.76], "C13–Ru(s)": [2.26]}, "own_bonds_Å": {"C1–C3": 1.45, "C3–C5": 1.44, "C5–C7": 1.52, "C7–C10": 1.52, "C10–H12": 1.34, "C1–C13": 1.46, "C10–C13": 1.47}, "bader_charge_e": -0.47, "bader_charges_e": {"C1": -0.11, "C3": -0.13, "C5": -0.12, "C7": 0.06, "C10": -0.07, "C13": -0.12}, "work_function_eV": {"the_layer_alone": 3.76, "with_it": 3.55}, "wavenumbers_cm-1": "266i 111 125 147 232 278 322 411 511 524 537 614 669 722 758 812 827 864 903 913 943 984 1048 1094 1118 1136 1170 1239 1274 1319 1345 1353 1373 1412 1626 2843 2917 2928 2973 3006 3008 3076", "to_the_nearest_spectators_Å": ["H2–H(l) 1.90", "H2–H(l) 1.97", "H6–H(l) 2.40"], "structure_Å": "C1 0.00 0.00 1.99; H2 -0.78 -0.55 2.51; C3 -0.09 1.45 1.94; H4 -1.08 1.89 2.14; C5 1.07 2.27 2.13; H6 0.87 3.30 2.46; C7 2.25 1.62 2.82; H8 3.16 2.24 2.70; H9 2.05 1.55 3.91; C10 2.52 0.21 2.30; H11 3.27 -0.34 2.89; H12 3.38 0.47 1.31; C13 1.34 -0.59 1.99; H14 1.39 -1.64 2.30; Ru(s) -0.37 -0.15 -0.12; Ru(s) 0.99 2.25 -0.05; Ru(s) 2.36 -0.18 0.02; H(l) -2.63 -0.14 2.58; H(l) -2.00 -2.10 2.57; H(l) 0.26 5.41 3.43"}}, "notes": ["Some of the clean face's values are from a cell of another width."], "doubts": ["The barrier to getting through the layer from the gas has no estimate here, and may be what limits this step."], "run_times": ["a search for a fragment's layers with the learned potential PET-MAD (244 atoms): 4,527 s on 16 vCPUs (AMD EPYC).", "anneals by molecular dynamics, and relaxations with a learned potential, and not DFT (148 atoms): 138 s on one shared H100.", "relaxations with a learned potential, and not DFT (148 atoms): 2 s on one shared H100.", "rev-vdW-DF2 relaxation of a slab in our DFT code, 4 runs (148 atoms): 525 to 856 s each on 16 vCPUs (AMD EPYC).", "rev-vdW-DF2 single point on a slab in our DFT code, with a search for lower electronic states, 4 runs (148 to 162 atoms): 71 to 936 s each on 16 vCPUs (AMD EPYC).", "a search for a fragment's poses with the learned potential PET-MAD (114 atoms): 1,292 s on 16 vCPUs (Intel Xeon).", "a search for a step's saddles with the learned potential PET-MAD, 2 runs (114 to 162 atoms): 1,261 to 2,044 s each on 16 vCPUs (AMD EPYC, Intel Xeon).", "a search for a fragment's poses among spectators with the learned potential PET-MAD (162 atoms): 947 s on 16 vCPUs (AMD EPYC).", "rev-vdW-DF2 search for a saddle and its ends in our DFT code, with the learned potential PET-MAD choosing the steps (162 atoms): 4,326 s on 16 vCPUs (Intel Xeon).", "r²SCAN+rVV10 single point on a slab in our DFT code, with a search for lower electronic states, 2 runs (148 to 162 atoms): 371 to 478 s each on 16 vCPUs (AMD EPYC).", "optB88-vdW single point on a slab in our DFT code, with a search for lower electronic states, 2 runs (148 to 162 atoms): 160 to 193 s each on 16 vCPUs (AMD EPYC, Intel Xeon).", "RPBE single point on a slab in our DFT code, with a search for lower electronic states, 2 runs (148 to 162 atoms): 97 to 139 s each on 16 vCPUs (AMD EPYC).", "rev-vdW-DF2 force constants of an adsorbate by finite differences in our DFT code, 3 runs (162 atoms): 1,207 to 3,407 s each on 16 vCPUs (AMD EPYC, Intel Xeon)."]}